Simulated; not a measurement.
{"formula": "Ca2CuAuAs2", "space_group": "P-6m2", "property": "orbital make-up of the electronic states", "method": {"name": "r²SCAN, with Löwdin's projections of the states", "program": "our DFT code", "known_error": "In our tests on 61 crystals, our DFT code and VASP agreed within 0.05 eV on a centre and 1 point on a share nine times in ten, but another choice of orbitals often changes a share by 10 to 60% of itself, and typically moves a centre by 0.1 eV, or by 0.3 for an early metal's d and 0.7 for a metal's p."}, "notes": ["Our DFT code projects the states on free atoms' orbitals, made orthogonal by Löwdin's method, and our own script averages over energy, so counts and shares are approximate.", "A shell's centre is the mean energy of the middle 80% of its filled states, over all its element's atoms, and its marks are the means around their 10% and 90% points. Its count includes its share of the bonds, so a formally empty shell has one too.", "Energies are from the Fermi level, and states are counted down to −12 eV, or −17 for As 4s and As 4p. A shell may have gaps between its marks, so its centre is a mean and needn't be a level. Weight in a distant band can pull a mark far out, and the centre too.", "Densities of states are of both spins, and are converged to about 5%, except beside narrow peaks and in dips. Those at the Fermi level are averaged over about 0.1 eV, so beside a steep edge they take in its tail.", "The rest of the states lies in shells that aren't named, such as most elements' outer s, or in no orbital, as between the atoms. Most metals' empty p shells aren't projected on, so their neighbours' counts and shares take in part of that weight.", "The empty d shell of Ca is projected on for the shares, and not for the counts.", "The d shell of Ca is wide enough to take in part of the neighbours' states, so its weight at the Fermi level can be too high.", "These states are calculated without spin–orbit coupling, which would split Au 5d."], "values": {"filled_shells": {"Cu 3d": {"electrons_per_atom": 9.8, "centre_eV": -3.68, "lower_mark_eV": -4.5, "upper_mark_eV": -2.6}, "Au 5d": {"electrons_per_atom": 9.5, "centre_eV": -5.92, "lower_mark_eV": -7.1, "upper_mark_eV": -4.1}, "As 4s": {"electrons_per_atom": 1.7, "centre_eV": -12.03, "lower_mark_eV": -12.9, "upper_mark_eV": -7.4}, "As 4p": {"electrons_per_atom": 4.6, "centre_eV": -3.73, "lower_mark_eV": -6.8, "upper_mark_eV": -1.7}}, "states_at_the_fermi_level_per_eV_per_atom": 0.022, "mean_states_per_eV_per_atom_in_ranges_from_the_fermi_level": {"−1.5 to 0 eV": 0.077, "−0.3 to 0 eV": 0.019, "0 to 0.3 eV": 0.18, "0 to 1.5 eV": 0.45}, "shares_at_the_fermi_level_percent": {"Ca 3d": 36, "As 4p": 32, "Au 5d": 8, "Cu 3d": 3, "As 4s": 1, "the rest": 20}, "states_at_the_fermi_level_per_eV_per_atom_of_its_element": {"Ca 3d": 0.024, "Cu 3d": 0.004, "Au 5d": 0.01, "As 4s": 0.001, "As 4p": 0.021}}, "structure": {"cell": {"a": 4.306, "c": 7.939}, "sites": [["Ca", "2g", 0, 0, 0.2469], ["Cu", "1c", "1/3", "2/3", 0], ["Au", "1f", "2/3", "1/3", 0.5], ["As", "1d", "1/3", "2/3", 0.5], ["As", "1e", "2/3", "1/3", 0]], "relaxed_in": "r²SCAN", "starting_structure": "a calculated one from the Open Quantum Materials Database"}, "ground_state": {"method": "r²SCAN", "program": "our DFT code", "energy_above_hull_meV_per_atom": 27, "magnetic_order": "none"}, "notes_on_the_results": {"notes": ["Within 1.5 eV of the Fermi level the density of states, per eV and atom and averaged over about 0.1 eV, is highest (0.67) at +0.45 eV. It stays above half of that from +0.23 to +1.38 eV. Within 1.5 eV of the Fermi level it is lowest (0.013) at −0.05 eV.", "The remaining notes are on the crystal's structure and ground state.", "The crystal's relaxation began in space group P3m1 with 6 atoms in the primitive cell, and ended within 0.03 Å of the higher symmetry of space group P-6m2."]}, "run_times": {"this_property": ["Our DFT code, r²SCAN single point with density of states, 2 runs (6 atoms, 500 k-points, 2,916-point k-mesh for the density of states): 21 s each on 16 vCPUs (AMD EPYC).", "Of these, the runs added for the analysis of the shells (methods run: r²SCAN) used 5.6 vCPU-minutes.", "Of these, the runs added for the analysis of the Fermi level (methods run: r²SCAN) used 5.6 vCPU-minutes.", "A calculation may also rest on runs that weren't added for it."]}}